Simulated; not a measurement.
{"formula": "Ca(H2PO4)2·H2O", "space_group": "P-1", "property": "band gap under pressure", "method": {"name": "r²SCAN+rVV10, from cells of slightly less and more volume with the shape and atoms relaxed, at 0 K", "program": "dft", "known_error": "In our tests of r²SCAN on nine mostly stiff crystals without moments, the gap's dE/d ln V was on average 1.0 eV from the measured one and its dE/dP 7 meV per GPa, though a soft crystal's error per GPa can be many times that."}, "notes": ["Its molecules, chains or layers are only weakly bound to one another, so the modulus, and any slope per GPa, is rough.", "The remaining notes are on the crystal's structure and ground state.", "The gap in r²SCAN+rVV10 is typically 20 to 30% too narrow, by our tests."], "structure": {"cell": {"a": 5.582, "b": 6.139, "c": 11.851, "alpha": 93.12, "beta": 96.38, "gamma": 114.05}, "sites": [["Ca", "2i", 0.0388, 0.2746, 0.1035], ["H", "2i", 0.0462, 0.2147, 0.4922], ["H", "2i", 0.0494, 0.639, 0.3079], ["H", "2i", 0.1611, 0.618, 0.6948], ["H", "2i", 0.3105, 0.4338, 0.7927], ["H", "2i", 0.3416, 0.7928, 0.522], ["H", "2i", 0.4363, 0.0452, 0.1954], ["P", "2i", 0.2708, 0.1136, 0.3738], ["P", "2i", 0.4692, 0.2226, 0.902], ["O", "2i", 0.0698, 0.5015, 0.7458], ["O", "2i", 0.1504, 0.2763, 0.4288], ["O", "2i", 0.1735, 0.8716, 0.4216], ["O", "2i", 0.2143, 0.0984, 0.2456], ["O", "2i", 0.2384, 0.1593, 0.9671], ["O", "2i", 0.253, 0.6718, 0.0348], ["O", "2i", 0.4061, 0.9779, 0.8281], ["O", "2i", 0.4178, 0.7538, 0.594], ["O", "2i", 0.4787, 0.4153, 0.817]], "relaxed_in": "r²SCAN+rVV10", "starting_structure": "a measured one from the Crystallography Open Database"}, "values": {"gap_slope_with_pressure_meV_per_GPa": 43.2, "gap_slope_with_log_volume_eV": -1.88, "least_direct_gap_slope_with_log_volume_eV": -1.63, "hydrostatic_bulk_modulus_GPa": 43.4}, "ground_state": {"method": "r²SCAN+rVV10", "program": "dft", "energy_above_hull_meV_per_atom": 0, "band_gap_eV": 6.2, "magnetic_order": "none"}, "notes_on_the_results": {"notes": ["With 2% less and more volume (steps of 0.02 in ln V), and the shape and atoms relaxed, the pressure changes by +0.92 and −0.82 GPa, which is a bulk modulus of 43.4 GPa. Each 1% of volume changes a by 0.24%, b by 0.54% and c by 0.24%, and the angles too.", "The r²SCAN+rVV10 gap changes by +36 meV when squeezed and by −39 meV when stretched, so dE/d ln V is −1.88 eV and dE/dP is 43.2 meV per GPa.", "The least direct gap changes by +34 meV when squeezed and by −32 meV when stretched, so its dE/d ln V is −1.63 eV and its dE/dP is 37.6 meV per GPa."]}, "run_times": {"this_property": ["r²SCAN+rVV10 relaxation in a fixed cell, 9 runs (36 atoms, 120 k-points): from 20 s (1 step) to 66 s (4 steps) on 16 vCPUs (AMD EPYC), summing to 7.7 min.", "r²SCAN+rVV10 single point with band energies, 3 runs (36 atoms, 30 k-points, bands at 56 k-points): 18 to 25 s each on 16 vCPUs (AMD EPYC), summing to 66 s.", "Together these used 2.3 vCPU-hours."]}}